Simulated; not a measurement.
{"formula": "Hf4N", "space_group": "Pm-3m", "property": "Bader charges", "method": {"name": "r²SCAN, with Bader's analysis of the density", "program": "our DFT code", "known_error": "In our tests on over 100 crystals, our DFT code's and VASP's mean charges of an element differed by 0.01 e in the median, and by about 0.3 e at most, in perchlorates, where our DFT code's match a calculation with all the electrons."}, "notes": ["Sites are numbered by element in the order of the structure's list, and are given only where an element's atoms differ by 0.05 e or more.", "A Bader charge is not an oxidation state: in a salt it's usually smaller, and in an alloy it also counts how the atoms share the space.", "Our own script averages the atoms' charges, and gives any maximum of the density on a bond between two like atoms of a non-metal or metalloid to those atoms.", "Electrons between the atoms, as in an electride, count as an atom's unless the density has a maximum there.", "The values leave out spin–orbit coupling."], "structure": {"cell": {"a": 4.494}, "sites": [["Hf", "1a", 0, 0, 0], ["Hf", "3c", 0, 0.5, 0.5], ["N", "1b", 0.5, 0.5, 0.5]], "relaxed_in": "r²SCAN", "starting_structure": "a calculated one from the Alexandria database"}, "values": {"mean_charges_e": {"Hf": 0.52, "N": -2.07}, "charges_of_unlike_sites_e": {"Hf1": -0.15, "Hf2": 0.74}, "mean_basin_volumes_Å3": {"Hf": 19.7, "N": 11.9}}, "ground_state": {"method": "r²SCAN", "program": "our DFT code", "energy_above_hull_meV_per_atom": 82, "magnetic_order": "none"}, "run_times": {"this_property": ["Our DFT code, r²SCAN single point with Bader charges (5 atoms, 11×11×11 k-mesh): 17 s on 4 vCPUs (AMD EPYC)."]}}